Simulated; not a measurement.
{"formula": "NaPuO(AsO4)", "space_group": "C2/c", "property": "magnetic ground state among collinear orders", "method": {"name": "r²SCAN+U (U = 1 eV on Pu)", "program": "dft", "known_error": "Our tests don't give its error for the magnetic order of a compound of Np or Pu, and it can choose the wrong order, or give one to a crystal that really has none."}, "notes": ["The moments are spins alone, and a site's is that within a sphere whose radius is about 0.4 of its atom's shortest bond.", "A label such as O1 counts that element's sites, in the structure's order.", "The values with spin–orbit coupling rest on a further run, with no atom moved and the spins started along c. All the others leave it out. A small change in an actinide's spin doesn't show that the coupling matters little.", "The moments on plutonium are the spins alone, without the orbital moment, which opposes the spin and is usually as large or larger. The real moments on plutonium, and their order, may be quite different, or they may vanish."], "caution": "Some of these results are doubtful; see the notes after them.", "values": {"magnetic_order": "ferromagnetic", "kind_of_order_is_decided_in_this_method": false, "net_moment_μB_per_formula_unit": 4.0, "magnetisation_T": 0.38, "site_moments_μB": {"Pu": 3.48, "O1": -0.1}, "with_spin_orbit": {"sizes_of_spin_moments_μB": {"Pu": 3.29}, "net_spin_moment_μB_per_formula_unit": 3.84}, "without_it_on_the_same_k_points": {"sizes_of_spin_moments_μB": {"Pu": 3.48}, "net_spin_moment_μB_per_formula_unit": 4.0}, "list_of_orders": [{"order": "spins opposed in none of the Pu–Pu pairs at 3.91 Å, half at 5.94 Å and half at 6.23 Å", "energy_meV_per_magnetic_atom": 0.0}, {"order": "parallel spins", "energy_meV_per_magnetic_atom": 0}, {"order": "spins opposed in none of the Pu–Pu pairs at 3.91 Å, all at 5.94 Å and all at 6.23 Å", "energy_meV_per_magnetic_atom": 0.0}, {"order": "spins opposed in half of the Pu–Pu pairs at 3.91 Å, none at 5.94 Å and half at 6.23 Å", "energy_meV_per_magnetic_atom": 8.5}, {"order": "spins opposed in all of the Pu–Pu pairs at 3.91 Å, half at 5.94 Å and half at 6.23 Å", "energy_meV_per_magnetic_atom": 14.3}]}, "structure": {"cell": {"a": 7.354, "b": 9.342, "c": 7.812, "beta": 114.34}, "sites": [["Na", "4e", 0, 0.3308, 0.25], ["Pu", "4a", 0, 0, 0], ["As", "4e", 0, 0.6716, 0.25], ["O", "4e", 0, 0.0832, 0.25], ["O", "8f", 0.0985, 0.2238, 0.6327], ["O", "8f", 0.1714, 0.4391, 0.9037]], "relaxed_in": "r²SCAN+U (U = 1 eV on Pu)", "starting_structure": "a calculated one from the Alexandria database"}, "ground_state": {"method": "r²SCAN+U", "program": "dft", "energy_above_hull_meV_per_atom": 49}, "notes_on_the_results": {"notes": ["By their coarse meshes of k-points, the list's energies can be several meV off.", "The magnetic order is undecided, since the lowest states are too close to rank with confidence. One of them has opposed spins and no net moment, and the values are for another.", "This is the lowest state found from ten collinear starts. The list's distances and energies, per Pu, are from rougher runs with fewer k-points, on the structure relaxed from parallel spins. With the full k-points, and relaxed only where that promised a gain, the best other state lies 0.1 meV per Pu higher. The list leaves out further states, from +8.6 up.", "The electrons with a U may settle in several states, and this is the lowest that a search found in this cell."]}}